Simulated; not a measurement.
{"formula": "CuScSnS4", "space_group": "Imma", "property": "effective masses", "method": {"name": "r²SCAN without spin–orbit coupling or phonons, as the bare bands' conductivity masses, averaged over each edge's carriers at 300 K", "program": "The DFT code and BoltzTraP2 26.3.1"}, "notes": ["A carrier's mass is the harmonic mean over directions.", "The distance to the next band is the least at one k-point, among the states within 0.1 eV of the edge.", "The remaining notes are on the crystal's structure and ground state.", "r²SCAN puts Cu's and Ag's filled d levels too high, so such a compound's gap is typically 0.6 to 1.1 eV too narrow, and can close."], "caution": "Some of these results are doubtful; see the notes after them.", "values": {"electron_mass_mₑ": 0.21, "electron_masses_by_direction_mₑ": {"along a": 0.15, "along c": 0.21, "along b": 0.34}, "electron_density_of_states_mass_mₑ": 0.19, "effective_density_of_conduction_states_at_300_K_per_cm3": 2.2e+18, "conduction_bottom_at": "Γ", "distance_to_the_next_conduction_band_eV": 0.14, "hole_mass_mₑ": 0.83, "hole_masses_by_direction_mₑ": {"along a": 0.57, "along c": 0.9, "along b": 1.4}, "hole_density_of_states_mass_mₑ": 1.3, "effective_density_of_valence_states_at_300_K_per_cm3": 3.6e+19, "valence_top_at": "Γ", "distance_to_the_next_valence_band_eV": 0.0}, "structure": {"cell": {"a": 7.334, "b": 7.448, "c": 10.45}, "sites": [["Cu", "4e", 0, 0.25, 0.6342], ["Sc", "4c", 0.25, 0.25, 0.25], ["Sn", "4a", 0, 0, 0], ["S", "8h", 0, 0.0084, 0.2461], ["S", "8i", 0.2463, 0.25, 0.0006]], "relaxed_in": "r²SCAN", "starting_structure": "a calculated one from the Alexandria database"}, "ground_state": {"method": "r²SCAN", "program": "dft", "energy_above_hull_meV_per_atom": 3, "magnetic_order": "none"}, "notes_on_the_results": {"notes": ["The gap of these bands, 0.23 eV, is well under HSE06's with spin–orbit coupling, 0.84, so a light band's mass is probably too light."], "on_the_method": {"known_error": "These bands' gap is far from HSE06's, which our tests don't cover, and a light band's mass can then be off by a factor of two or more."}}, "run_times": {"this_property": ["r²SCAN single point with band energies (14 atoms, 72 k-points, bands at 38 k-points): 14 s on 4 vCPUs (AMD EPYC).", "r²SCAN single point with band energies, 5 runs (14 atoms, 72 k-points): from 15 s (bands at 320 k-points) to 21 s (bands at 259 k-points) on 16 vCPUs (AMD EPYC), summing to 92 s.", "BoltzTraP2, band interpolation and Boltzmann transport (14 atoms, 6 bands, 732 irreducible k-points): 19 s on 4 vCPUs (AMD EPYC).", "Together these used 27 vCPU-minutes."]}}